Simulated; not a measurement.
{"formula": "CaZrSi2O7", "space_group": "C2", "property": "point defect", "of": {"defect": "P on Si's site"}, "method": {"name": "r²SCAN supercell at one k-point, searched from several starting structures in PBEsol, corrected for its size, and set against HSE06's band edges", "program": "VASP 6.6.1, with our DFT code for the band edges and the permittivity, and pydefect 0.10.1 for the correction", "known_error": "Twenty donors' levels were 0.15 eV from measured ones on average, but the seven deeper than 0.1 eV were 0.4 off and the worst 1.4; formation energies were 0.5 eV off for Schottky and Frenkel pairs, nearly all in halides, and a like calculation of neutral oxygen vacancies was 0.8 eV off."}, "notes": ["Charges from +1 to −3 were calculated, in a supercell of 88 atoms whose images lie 10.5 Å apart. There, at one mean-value k-point, away from Γ, VASP relaxed 19 defect structures with PBEsol, and then, with r²SCAN, the best at each charge that the defect held. A relaxation stops, often at its first step in the second functional, once it is predicted to gain under 4 meV more in the first or 8 meV in the second, and that gain is counted. One that runs out of steps may have up to 50 meV left. The size correction (after Kumagai and Oba) uses a static permittivity of 8.8 to 15.3 by axis.", "The remaining notes are on the crystal's structure and ground state.", "The gap in r²SCAN is typically 20 to 30% too narrow, by our tests."], "caution": "Some of these results are doubtful; see the notes after them.", "structure": {"cell": {"a": 6.855, "b": 8.675, "c": 4.69, "beta": 101.52}, "sites": [["Ca", "2a", 0, 0, 0], ["Zr", "2a", 0, 0.6084, 0], ["Si", "4c", 0.2132, 0.2858, 0.4186], ["O", "2b", 0, 0.2338, 0.5], ["O", "4c", 0.1247, 0.7929, 0.2802], ["O", "4c", 0.1909, 0.4469, 0.2366], ["O", "4c", 0.235, 0.6464, 0.7872]], "relaxed_in": "r²SCAN", "starting_structure": "a measured one from the Crystallography Open Database"}, "values": {"host_band_gap_eV": 6.59, "stable_charges": [1, 0, -1, -2, -3], "transition_levels": [{"charges": "+1/0", "above_valence_band_eV": 5.15, "below_conduction_band_eV": 1.45, "kind": "electron localised at the defect"}, {"charges": "0/-1", "above_valence_band_eV": null, "below_conduction_band_eV": null}, {"charges": "-1/-2", "above_valence_band_eV": 6.25, "below_conduction_band_eV": 0.34}, {"charges": "-2/-3", "above_valence_band_eV": 6.45, "below_conduction_band_eV": 0.14}], "formation_energy_with_fermi_level_at_valence_band_top_eV": {"+1": -3.35, "0": 1.8, "-1": 7.58, "-2": 13.83, "-3": 20.28}, "formation_energy_with_fermi_level_in_mid_gap_eV": -0.05, "growth_for_these_energies": {"favours_the_defect": "most", "chemical_potentials_from_elements_at_0_K_eV": {"P": 0.0, "Si": -1.53}, "in_equilibrium_with": ["the phases into which the crystal would decompose, in its place", "elemental P", "solid CaSiO₃ from the Materials Project", "solid SiO₂ from the Materials Project", "solid Ca₃(PO₄)₂ from the Materials Project"]}, "unpaired_electrons": {"+1": 0, "0": 1, "-1": 0, "-2": 1, "-3": 0}, "capture_of_a_carrier": {"charge_before": 0, "captures": "hole", "zero_phonon_line_eV": 5.15, "relaxation_energy_eV": 1.09, "mean_phonon_energy_meV": 89, "huang_rhys_factor": 12.2, "classical_barrier_to_nonradiative_capture_eV": 3.79, "emission_peak_if_radiative_eV": 4.06, "emission_width_at_300_K_eV": 0.76}}, "ground_state": {"method": "r²SCAN", "program": "our DFT code", "energy_above_hull_meV_per_atom": 9, "magnetic_order": "none"}, "notes_on_the_results": {"notes": ["Aligned by the mean electrostatic potential, HSE06's valence-band top lies 0.82 eV below r²SCAN's, and its conduction-band bottom 0.42 eV above r²SCAN's, whose gap is 5.36 eV with the supercell's settings. Unless it is said below, a deep level stays put while those edges move, so its depth changes by that edge's shift.", "At the level (+1/0) the electron is localised on a single Zr (one with 6 O neighbours). Its energy is taken from the orbital that it fills, in the distorted cell with that orbital empty, since r²SCAN would spread it out, and moves with the conduction-band bottom from r²SCAN to HSE06. The level (0/−1) isn't settled, since if the localised electron comes out too deep, it comes out too near the conduction band. The crossing (+1/−1) doesn't depend on that, and lies 5.46 eV above the valence-band top.", "At a charge of +1, it has 4 O at 1.53 to 1.57 Å, where Si had 4 O at 1.61 to 1.65 Å. At a charge of −1, it has 3 O at 1.63 Å, where Si had 4 O at 1.61 to 1.65 Å (of which 1 O is now 2.39 Å away), and lies 0.4 Å off the site, and 2 O atoms have moved 0.7 to 0.8 Å off their sites. At a charge of −2, with one unpaired electron and 76% of the atoms' spin on one Zr, it has 3 O at 1.58 to 1.66 Å, where Si had 4 O at 1.61 to 1.65 Å (of which 1 O is now 2.49 Å away), and lies 0.5 Å off the site, and 2 O atoms have moved 0.8 to 0.9 Å off their sites. At a charge of −3, it has 2 O at 1.67 to 1.72 Å, where Si had 4 O at 1.61 to 1.65 Å (of which 2 O are now 2.43 to 2.73 Å away), and lies 0.7 Å off the site, and 3 O atoms have moved 0.7 to 0.9 Å away from the defect's site. At a charge of 0 the defect has the localised electron. 87% of its orbital is on one Zr. The Zr's 6 bonds to O, of 2.07 to 2.19 Å, lengthen by between 0.03 and 0.14 Å.", "These energies put the crystal 9 meV per atom above its competing phases of other formulas, which is within the functional's error, so it is taken as level with them, which narrows the chemical potentials' range or fixes them.", "At a charge of 0 the defect can capture a hole from the valence-band top, which frees 5.15 eV. The atoms then move, by 1.9 amu^½ Å in mass-weighted distance, and give 1.09 eV to phonons, so the emission peaks at 4.06 eV. Of that relaxation, 0.37 eV is the correction for the cell's size, mostly for the ions' polarisation beyond it. The motion and its forces are only those within the cell. By the forces that set off that motion, the phonons' mean energy is 89 meV, and so the Huang–Rhys factor is 12. That makes the band 0.73 eV wide at half its height in the cold, and 0.76 eV at 300 K. The two states' parabolas cross 3.8 eV up, which is the classical barrier to capture without light. Any error in HSE06's gap passes into these energies. Stiff modes rule the phonons' mean energy, so the Huang–Rhys factor is a lower bound. The hole is taken from its band's edge, though by this method it first traps itself in this crystal, by 0.98 eV, which would lower the zero-phonon line by as much. In our tests in GaN, this method's emission peaks were 0.15 to 0.9 eV too low.", "That near the conduction-band bottom, and at so high a charge, (−2/−3) may not lie in the gap at all, given the error of the correction for the cell's size.", "By this method an electron also traps itself in the perfect crystal, by 0.90 eV, so no more than the rest of its depth binds it to the defect.", "These numbers aren't settled, and are only for information. Counted from the valence-band top, the runs put the level (0/−1) at 5.78 eV.", "O₂ is taken as no richer than at 1000 K and 1 bar, and all else is at 0 K. With the Fermi level less than 3.35 eV above the valence-band top its energy is below zero, so it would form until it had pushed the Fermi level back.", "The level (−1/−2) lies inside r²SCAN's own conduction band, and would leave the gap if it moved with that edge to HSE06's. The level (−2/−3) lies inside r²SCAN's own conduction band, and would leave the gap if it moved with that edge to HSE06's. The charge 0 may not be stable, since its electron moves with a band edge that may lie far beyond HSE06's. By this method, the last electron at a charge of −2 and −3 is bound hardly more deeply, if at all, than one that traps itself in the perfect crystal, which gains 0.90 eV with its self-interaction avoided. So it may belong or pass to the host, and those charges may not be stable. The charge −2 is stable by only 0.10 eV, which is within this method's error, so it may not be stable at all. Only the nearest neighbours are listed, so longer bonds may be left out. HSE06 often makes so wide a gap too narrow, by a few tenths of an eV or, in the widest, by over 2 eV, so levels may lie further from one edge or both than is given, and one just inside the true gap may be missed. The edges' error also passes into the formation energies of charged states, and of those with a shallow or localised carrier."]}, "run_times": {"this_property": ["Our DFT code, r²SCAN single point (11 atoms, 75 k-points): 9 s on 4 vCPUs (AMD EPYC).", "Our DFT code, HSE06 single point with band energies (11 atoms, 36 k-points, bands at 3 k-points): 34 s on 16 vCPUs (AMD EPYC).", "Our DFT code, r²SCAN single point with band energies (11 atoms, 144 k-points, bands at 4 k-points): 11 s on 4 vCPUs (AMD EPYC).", "Our DFT code, r²SCAN DFPT Γ-point phonons, permittivity and Born charges with their ground state (11 atoms, 75 k-points, further k-points of its own for the field's response): 24 s on 16 vCPUs (AMD EPYC).", "pydefect, finite-size charge corrections, 28 runs: 2 to 4 s each on 4 vCPUs (AMD EPYC), summing to 67 s.", "Its runs, timed or not, include those on the perfect crystal, and any on an element, but not those behind its hull of competing phases."]}}